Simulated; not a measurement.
{"formula": "BaIn2(P2O7)2", "space_group": "C2/c", "property": "orbital make-up of the electronic states", "method": {"name": "r²SCAN, with Löwdin's projections of the states", "program": "our DFT code", "known_error": "In our tests on 61 crystals, our DFT code and VASP agreed within 0.05 eV on a centre and 1 point on a share nine times in ten, but another choice of orbitals often changes a share by 10 to 60% of itself, and typically moves a centre by 0.1 eV, or by 0.3 for an early metal's d and 0.7 for a metal's p."}, "notes": ["Our DFT code projects the states on free atoms' orbitals, made orthogonal by Löwdin's method, and our own script averages over energy, so counts and shares are approximate.", "A shell's centre is the mean energy of the middle 80% of its filled states, over all its element's atoms, and its marks are the means around their 10% and 90% points. Its count includes its share of the bonds, so a formally empty shell has one too.", "What a shell has below the lowest energy that is counted, as in the 2s bands of N, O and F, is left out, so its count can be short.", "Energies are from the valence-band top, and states are counted down to −12 eV, or −17 for Ba 5p and In 5s. A shell may have gaps between its marks, so its centre is a mean and needn't be a level. Weight in a distant band can pull a mark far out, and the centre too.", "The shares of the highest filled and the lowest empty state are means over any states that are degenerate with them. Those within 0.3 eV can differ, since a flatter band nearby can outweigh that state.", "The empty d shell of Ba is projected on for the shares, and not for the counts.", "The d shell of Ba is wide enough to take in part of the neighbours' states, so its weight in the filled states can be too high.", "These states are calculated without spin–orbit coupling, which would split Ba 5p and In 5p.", "The remaining notes are on the crystal's structure and ground state.", "The gap in r²SCAN is typically 20 to 30% too narrow, by our tests."], "caution": "Some of these results are doubtful; see the notes after them.", "structure": {"cell": {"a": 10.946, "b": 10.685, "c": 9.914, "beta": 103.54}, "sites": [["Ba", "4c", 0.25, 0.25, 0], ["In", "4a", 0, 0, 0], ["In", "4e", 0, 0.4462, 0.25], ["P", "8f", 0.0559, 0.309, 0.5605], ["P", "8f", 0.2245, 0.0449, 0.3002], ["O", "8f", 0.0158, 0.1785, 0.5941], ["O", "8f", 0.0373, 0.402, 0.9017], ["O", "8f", 0.0683, 0.3198, 0.4129], ["O", "8f", 0.1347, 0.0863, 0.1666], ["O", "8f", 0.1637, 0.0143, 0.418], ["O", "8f", 0.187, 0.4386, 0.2143], ["O", "8f", 0.1905, 0.3301, 0.6639]], "relaxed_in": "r²SCAN", "starting_structure": "a calculated one from the Materials Project"}, "values": {"filled_shells": {"Ba 5p": {"electrons_per_atom": 6.0, "centre_eV": -10.44, "lower_mark_eV": -10.5, "upper_mark_eV": -9.7}, "In 5s": {"electrons_per_atom": 0.5, "centre_eV": -6.32, "lower_mark_eV": -8.1, "upper_mark_eV": -2.7}, "In 5p": {"electrons_per_atom": 0.7, "centre_eV": -4.66, "lower_mark_eV": -7.2, "upper_mark_eV": -1.8}, "P 3p": {"electrons_per_atom": 1.1, "centre_eV": -5.03, "lower_mark_eV": -8.6, "upper_mark_eV": -2.3}, "O 2p": {"electrons_per_atom": 5.0, "centre_eV": -2.61, "lower_mark_eV": -6.4, "upper_mark_eV": -0.5}}, "shares_within_0.3_eV_of_the_valence_band_top_percent": {"O 2p": 97, "the rest": 2}, "shares_within_0.3_eV_of_the_conduction_band_bottom_percent": {"In 5s": 38, "O 2p": 9, "In 5p": 1, "P 3p": 1, "Ba 5d": 1, "the rest": 51}, "shares_of_the_highest_filled_state_percent": {"O 2p": 98, "the rest": 1}, "shares_of_the_lowest_empty_state_percent": {"In 5s": 37, "O 2p": 7, "the rest": 56}}, "ground_state": {"method": "r²SCAN", "program": "our DFT code", "energy_above_hull_meV_per_atom": 0, "magnetic_order": "none"}, "notes_on_the_results": {"notes": ["The highest energy at which Ba 5p holds most of the states is −10.31 eV, and the next band begins 0.40 eV above that.", "The rest of the states lies in shells that aren't named, such as most elements' outer s, or in no orbital, as between the atoms. At the conduction-band bottom it is so large that the named shells are a poor description. Most metals' empty p shells aren't projected on, so their neighbours' counts and shares take in part of that weight."]}, "run_times": {"this_property": ["Our DFT code, r²SCAN single point with density of states, 2 runs (42 atoms, 48 k-points, 384-point k-mesh for the density of states): 95 s to 1.9 min each on 16 vCPUs (AMD EPYC).", "Of these, the runs added for the analysis of the shells (methods run: r²SCAN) used 30 vCPU-minutes.", "Of these, the runs added for the analysis of the band edges (methods run: r²SCAN) used 25 vCPU-minutes.", "A calculation may also rest on runs that weren't added for it."]}}